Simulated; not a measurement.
{"formula": "KAgMgBr4", "space_group": "P2_1/m", "property": "spin–orbit splittings at the band edges", "method": {"name": "r²SCAN with spin–orbit coupling", "program": "dft", "known_error": "In our tests on 11 semiconductors with no atom heavier than tellurium, r²SCAN's split-off energies were typically 5% under the measured ones (in Carrier and Wei, arXiv:cond-mat/0403409), while its gaps are usually too narrow, and its spin splittings have had only one test against measurement (Sakano et al., arXiv:1205.3005)."}, "notes": ["The bands, and so the gap, were made self-consistent with spin–orbit coupling, with no atom moved.", "The crystal has an inversion, which with time reversal keeps every level twofold, so no band's spins are split.", "Coordinates of k are in the reciprocal axes of the conventional cell.", "The remaining notes are on the crystal's structure and ground state.", "r²SCAN+rVV10 puts Cu's and Ag's filled d levels too high, so such a compound's gap is typically 1 to 2 eV too narrow, and can close."], "caution": "The crystal's structure or ground state is in some doubt; see the notes after the results.", "structure": {"cell": {"a": 6.748, "b": 7.374, "c": 8.616, "beta": 103.96}, "sites": [["K", "2e", 0.2191, 0.25, 0.053], ["Ag", "2e", 0.2526, 0.25, 0.5973], ["Mg", "2e", 0.7772, 0.25, 0.6656], ["Br", "2e", 0.5132, 0.25, 0.4097], ["Br", "2e", 0.6039, 0.25, 0.8896], ["Br", "4f", 0.0304, -0.0042, 0.7235]], "relaxed_in": "r²SCAN+rVV10", "starting_structure": "a calculated one from the Alexandria database"}, "values": {"r²SCAN_gap_without_the_coupling_eV": 3.51, "r²SCAN_gap_with_the_coupling_eV": 3.48, "valence_top_at": "zone-boundary point k = (0, 0, 0.5)", "conduction_bottom_at": "Γ", "valence_spin_splitting_meV": 0, "valence_spin_splitting_coefficient_α_eV_Å": 0, "conduction_spin_splitting_meV": 0, "conduction_spin_splitting_coefficient_α_eV_Å": 0}, "ground_state": {"method": "r²SCAN+rVV10", "program": "dft", "energy_above_hull_meV_per_atom": 77, "magnetic_order": "none"}, "notes_on_the_results": {"notes": ["Without the coupling, neither edge is a threefold level that lies clear of the other bands, so no split-off energy is given.", "The remaining notes are on the crystal's structure and ground state.", "The crystal's relaxation moved far from the starting structure."]}, "run_times": {"this_property": ["r²SCAN single point, 2 runs (14 atoms): 12 s (24 k-points) and 29 s (90 k-points) on 4 vCPUs (Intel Xeon).", "r²SCAN single point with band energies (14 atoms, 24 k-points, bands at 76 k-points): 11 s on 16 vCPUs (Intel Xeon).", "r²SCAN single point with band energies (14 atoms, 24 k-points, bands at 10 k-points): 18 s on 4 vCPUs (Intel Xeon).", "r²SCAN+SOC single point with band energies (14 atoms, 24 k-points, with a search for the band edges over many further k-points): 18 s on 16 vCPUs (Intel Xeon).", "Together these used 12 vCPU-minutes."]}}